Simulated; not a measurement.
{"formula": "Cu2InAlSe4", "space_group": "I-4", "property": "point defect", "of": {"defect": "Al on In's site"}, "method": {"name": "DD-RSH-CAM supercell at one k-point, with the atoms held where r²SCAN left them after a search in PBEsol, and corrected for its size", "program": "VASP 6.6.1, with our DFT code for the band gap and the permittivities, and pydefect 0.10.1 for the correction"}, "notes": ["Charges from +2 to −2 were calculated, in a supercell of 48 atoms whose images lie 10.7 Å apart. There, at one mean-value k-point, away from Γ, VASP relaxed 15 defect structures with PBEsol, and then, with r²SCAN, the best at each charge that the defect held. A relaxation stops, often at its first step in the second functional, once it is predicted to gain under 4 meV more in the first or 8 meV in the second, and that gain is counted. One that runs out of steps may have up to 50 meV left. The size correction (after Kumagai and Oba) uses a static permittivity of 10.8 to 11.3 by axis.", "An electron that might trap itself beside it wasn't sought. Only the nearest neighbours are listed, so longer bonds may be left out.", "The remaining notes are on the crystal's structure and ground state.", "r²SCAN puts Cu's and Ag's filled d levels too high, so such a compound's gap is typically 0.6 to 1.1 eV too narrow, and can close."], "values": {"host_band_gap_eV": 2.03, "stable_charges": [0], "transition_levels": []}, "structure": {"cell": {"a": 5.697, "c": 11.364}, "sites": [["Cu", "2a", 0, 0, 0], ["Cu", "2c", 0, 0.5, 0.25], ["In", "2b", 0, 0, 0.5], ["Al", "2d", 0, 0.5, 0.75], ["Se", "8g", 0.2337, 0.2368, 0.8681]], "relaxed_in": "r²SCAN", "starting_structure": "a calculated one from the Materials Project"}, "ground_state": {"method": "r²SCAN", "program": "our DFT code", "energy_above_hull_meV_per_atom": 4, "magnetic_order": "none"}, "notes_on_the_results": {"notes": ["VASP then ran DD-RSH-CAM on one of the defect's structures and on the perfect cell, with the atoms held. Those are the states that were stable in r²SCAN or might become so, and the hybrid hasn't tested any other charge. The valence-band top is the perfect cell's highest level, moved by r²SCAN's step from its k-point to the true top, and the gap of 2.0 eV is DD-RSH-CAM's by our DFT code. DD-RSH-CAM's share of exact exchange falls from 100% at short range to 12% at long range, which is the inverse of the crystal's electronic permittivity, and is half way between at 0.4 Å. In our tests DD-RSH-CAM gives Cu₂O its measured gap, but makes those of CuCl, CuBr and CuI 0.5 to 0.8 eV too wide.", "The defect is neutral at every Fermi level, with no level found in the gap. No positive state was found to be stable in the gap. No negative state was found to be stable in the gap.", "Counting from the valence-band top, the study from r²SCAN's energies, in HSE06's gap of 1.5 eV, has no level in the gap.", "At a charge of 0, it has 4 Se at 2.42 Å, where In had 4 Se at 2.61 Å."], "on_the_method": {"known_error": "This sort of defect wasn't checked systematically, but donors' levels deeper than 0.1 eV were 0.4 eV from measured ones on average, and anion vacancies' 0.2 eV."}}, "run_times": {"this_property": ["Our DFT code, r²SCAN DFPT permittivity and Born charges with their ground state (8 atoms, 200 k-points, further k-points of its own for the field's response): 1.7 min on 16 vCPUs (AMD EPYC).", "Our DFT code, RPA@r²SCAN dielectric matrix at one q-point with its ground state (8 atoms, 4 k-points, 769 empty bands, 150 eV screening cutoff): 16 s on 16 vCPUs (Intel Xeon).", "Our DFT code, DD-RSH-CAM single point (8 atoms, 75 k-points): 52 s on 16 vCPUs (Intel Xeon).", "Our DFT code, r²SCAN single point (8 atoms, 4×4×4 k-mesh): 9 s on 4 vCPUs (Intel Xeon Platinum 8488C).", "Our DFT code, HSE06 single point (8 atoms, 75 k-points): 30 s on 16 vCPUs (Intel Xeon).", "Our DFT code, r²SCAN single point with band energies (8 atoms, 5×5×5 k-mesh, bands at 4 k-points): 11 s on 4 vCPUs (Intel Xeon 6975P-C).", "Our DFT code, r²SCAN DFPT Γ-point phonons, permittivity and Born charges with their ground state (8 atoms, 200 k-points, further k-points of its own for the field's response): 2.2 min on 16 vCPUs (AMD EPYC).", "pydefect, finite-size charge corrections, 13 runs: 1 to 3 s each on 4 vCPUs (AMD EPYC), summing to 27 s.", "Its runs, timed or not, include those on the perfect crystal, and the semilocal search for the defect's structures."]}}